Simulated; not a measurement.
{"formula": "BaZr2O5", "space_group": "C2/m", "property": "Seebeck coefficient against doping and temperature", "of": {"carriers": "electrons"}, "method": {"name": "Boltzmann equation at a constant relaxation time, on r²SCAN's bands with spin–orbit coupling", "program": "The DFT code and BoltzTraP2 26.3.1", "known_error": "In our only tests with gaps over 1 eV in r²SCAN, on three oxides and TiCoSb, whose gaps reach 2.2 eV, it fell short of all 14 measured coefficients, typically by a third. Our checks add no k-points between the lines that a note describes, so a value can occasionally be off by several times what they show, above all where many bands cross near an edge, as in a supercell."}, "notes": ["Each mass is that of one parabolic band with as many electrons and the same conductivity or Seebeck coefficient.", "While one sign of carrier conducts, the coefficient depends on how the relaxation time changes with energy, and not on its length. The second set of values has scattering in proportion to the density of states, which in doped crystals missed measurements by more, nearly always falling short, and sometimes had the wrong sign.", "The highest power factor is sought among the dopings of 10¹⁷ to 10²¹ per cm³ that give the coefficient the carriers' own sign, and leave the Fermi level within 0.5 eV of the gap.", "Doping only moves the Fermi level in the static crystal's bands, which is crude at 10²¹ per cm³. Phonon drag and polarons are left out, and whether the crystal can be so doped or so heated isn't calculated.", "The remaining notes are on the crystal's structure and ground state.", "The gap in r²SCAN is typically 20 to 30% too narrow, by our tests."], "caution": "Some of these results are doubtful; see the notes after them.", "values": {"net_doping_per_cm3": [1e+18, 1e+19, 1e+20, 1e+21], "seebeck_coefficient_microvolt_per_K": {"300 K": [-528, -331, -150, -31], "600 K": [-616, -418, -225, -67], "900 K": [-664, -466, -271, -99]}, "seebeck_coefficient_with_scattering_by_density_of_states_microvolt_per_K": {"300 K": [-475, -279, -102, -51], "600 K": [-567, -370, -182, -64], "900 K": [-626, -428, -236, -81]}, "seebeck_coefficient_by_axis_microvolt_per_K": {"best conducting": {"300 K": [-538, -342, -164, -43], "600 K": [-638, -441, -249, -77], "900 K": [-685, -487, -291, -104]}, "second": {"300 K": [-516, -320, -135, 28], "600 K": [-584, -386, -190, -33], "900 K": [-628, -430, -235, -99]}, "third": {"300 K": [-514, -317, -129, 53], "600 K": [-572, -373, -174, 32], "900 K": [-602, -404, -203, -5]}}, "conductivity_over_relaxation_time_1e18_per_ohm_m_s": {"300 K": [0.022, 0.22, 2.1, 13], "600 K": [0.019, 0.19, 1.8, 13], "900 K": [0.016, 0.16, 1.6, 13]}, "conductivity_over_relaxation_time_by_axis_1e18_per_ohm_m_s": {"best conducting": {"300 K": [0.035, 0.35, 3.5, 33], "600 K": [0.034, 0.34, 3.4, 33], "900 K": [0.034, 0.34, 3.3, 32]}, "second": {"300 K": [0.019, 0.19, 1.8, 4.8], "600 K": [0.014, 0.14, 1.3, 5.0], "900 K": [0.01, 0.1, 0.96, 5.5]}, "third": {"300 K": [0.011, 0.11, 1.0, 1.6], "600 K": [0.0077, 0.076, 0.68, 1.6], "900 K": [0.0053, 0.052, 0.47, 1.6]}}, "fermi_level_above_the_conduction_band_bottom_eV": {"300 K": [-0.09, -0.03, 0.05, 0.23], "600 K": [-0.25, -0.13, 0.0, 0.23], "900 K": [-0.42, -0.24, -0.06, 0.22]}, "conductivity_mass_in_electron_masses": {"300 K": [1.3, 1.3, 1.4, 2.1], "600 K": [1.5, 1.5, 1.6, 2.1], "900 K": [1.7, 1.7, 1.8, 2.2]}, "seebeck_mass_in_electron_masses": {"300 K": [1.3, 1.3, 1.3, 1.0], "600 K": [1.3, 1.3, 1.3, 1.1], "900 K": [1.3, 1.3, 1.2, 1.2]}, "highest_power_factor_over_relaxation_time_1e10_W_per_m_K2_s": {"300 K": 4.7, "600 K": 10, "900 K": 15}, "doping_at_that_power_factor_per_cm3": {"300 K": 1e+20, "600 K": 2e+20, "900 K": 4e+20}, "seebeck_coefficient_at_that_power_factor_microvolt_per_K": {"300 K": -143, "600 K": -163, "900 K": -167}, "gap_of_these_bands_eV": 3.68}, "structure": {"cell": {"a": 18.38, "b": 4.127, "c": 9.874, "beta": 102.17}, "sites": [["Ba", "2a", 0, 0, 0], ["Ba", "4i", 0.1494, 0, 0.5028], ["Zr", "4i", 0.2924, 0, 0.1292], ["Zr", "4i", 0.3421, 0, 0.8159], ["Zr", "4i", 0.4624, 0, 0.2915], ["O", "2d", 0, 0.5, 0.5], ["O", "4i", 0.0379, 0, 0.7231], ["O", "4i", 0.1765, 0, 0.1629], ["O", "4i", 0.2377, 0, 0.8991], ["O", "4i", 0.2983, 0, 0.6196], ["O", "4i", 0.35, 0, 0.3198], ["O", "4i", 0.3873, 0, 0.0617], ["O", "4i", 0.4497, 0, 0.8111]], "relaxed_in": "r²SCAN", "starting_structure": "a guess, made by putting other elements into another crystal's structure, and relaxing or resizing it with learned potentials"}, "ground_state": {"method": "r²SCAN", "program": "dft", "energy_above_hull_meV_per_atom": 88, "magnetic_order": "none"}, "notes_on_the_results": {"notes": ["The bands have a gap of 3.68 eV, against a gap of 3.68 eV without spin–orbit coupling.", "Within 0.3 eV of their bottom, the conduction bands have minima at the zone-boundary point k = (1, 0, −0.5) (one valley). Here k is in the reciprocal axes of the conventional cell. Valleys with a barrier of under 15 meV between them count as one. Where two bands cross, the interpolation can make the crossing look like a valley.", "The sums count the calculated bands' states within 1.2 eV of the band edges, with BoltzTraP2's limit on the Fermi function's argument (fd._FD_XMAX) set to 60. For the second set, our script finds the mean squared velocity at each energy in bins of 0.005 meV, on up to eight randomly shifted k-meshes.", "BoltzTraP2 interpolated the bands from 253 k-points that symmetry leaves distinct, and misses further points near the edges by about 1 meV. The crystal's lattice planes lie up to 9.7 Å apart, so each k-point near a band edge was put on a line of 12 across the zone, at right angles to those planes. As a check, the sums were repeated with lines of half as many, and with a Fourier series that is smoother from one line to the next, each time with other random shifts. That changes the given tables of Seebeck coefficients and conductivities by 1% or less, with a coefficient's size taken as at least 86 μV/K and at most 500.", "The values without an axis are for grains of all orientations side by side. In so low a symmetry the axes are the conductivity's principal ones, which are found anew at each doping and temperature. It can conduct under 5% as well along the third as it does at best, so the coefficient there is of little use."]}, "run_times": {"this_property": ["r²SCAN+SOC single point with band energies, 2 runs (24 atoms, 24 k-points): 42 s (bands at 36 k-points) and 42 s (bands at 101 k-points) on 16 vCPUs.", "r²SCAN+SOC single point with band energies (24 atoms, 24 k-points, bands at 162 k-points): 4.8 min on 16 vCPUs (Intel Xeon).", "BoltzTraP2, band interpolation and Boltzmann transport, 3 runs (24 atoms, 19 bands): from 14 s (130 irreducible k-points) to 18 s (253 irreducible k-points) on 4 vCPUs (AMD EPYC), summing to 47 s.", "BoltzTraP2, band interpolation and search for valleys (24 atoms, 19 bands, 97 irreducible k-points): 3 s on 4 vCPUs (AMD EPYC).", "Together these used 1.7 vCPU-hours."]}}